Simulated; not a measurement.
{"formula": "HfMo3Mn8", "space_group": "P3m1", "property": "electric field gradients and quadrupole couplings", "method": {"name": "r²SCAN", "program": "dft", "known_error": "In our tests on 74 crystals, none a known magnet or with a U, 83 quadrupole couplings lay typically 10% from the measured ones, but small ones can be far off, and in four salts with nearly degenerate d orbitals Fe's Mössbauer splittings were mostly 1.6 to 3 times too large."}, "notes": ["The gradients are for atoms at rest. Vzz is the tensor's principal value of largest size. A coupling is the size of eQVzz/h, for the isotope's tabulated quadrupole moment Q (Stone, IAEA, INDC(NDS)-0833, 2021). A site's number counts its element's sites in the structure's order.", "Spin–orbit coupling is left out, which can move the gradients at and beside Hf. In our tests it moved some heavy elements' by next to nothing, and Bi's in Bi₂Se₃ by over half.", "The remaining notes are on the crystal's structure and ground state.", "r²SCAN can give a metal moments that are too large, or that the real one lacks, and can choose the wrong order.", "r²SCAN's large moments on Mn made several metals' volumes over 5% too large in our tests."], "caution": "Some of these results are doubtful; see the notes after them.", "structure": {"cell": {"a": 4.981, "c": 7.929}, "sites": [["Hf", "1a", 0, 0, 0], ["Mo", "1a", 0, 0, 0.3686], ["Mo", "1b", "1/3", "2/3", 0.5018], ["Mo", "1b", "1/3", "2/3", 0.8476], ["Mn", "1c", "2/3", "1/3", 0.4313], ["Mn", "1c", "2/3", "1/3", 0.9306], ["Mn", "3d", 0.4936, 0.5064, 0.1857], ["Mn", "3d", 0.839, 0.161, 0.6774]], "relaxed_in": "r²SCAN", "starting_structure": "a calculated one from the Alexandria database"}, "values": {"sites": {"Hf": {"Vzz_1e21_V_per_m2": -7.4, "asymmetry": 0.93, "isotope": "177Hf", "quadrupole_coupling_size_MHz": 603, "highest_NQR_line_MHz": 117}, "Mo1": {"Vzz_1e21_V_per_m2": 4.88, "asymmetry": 0.7, "isotope": "95Mo", "quadrupole_coupling_size_MHz": 2.59, "highest_NQR_line_MHz": 0.721}, "Mo2": {"Vzz_1e21_V_per_m2": 4.9, "asymmetry": 0.82, "isotope": "95Mo", "quadrupole_coupling_size_MHz": 2.61, "highest_NQR_line_MHz": 0.71}, "Mo3": {"Vzz_1e21_V_per_m2": 4.08, "asymmetry": 0.65, "isotope": "95Mo", "quadrupole_coupling_size_MHz": 2.17, "highest_NQR_line_MHz": 0.609}, "Mn1": {"Vzz_1e21_V_per_m2": -2.68, "asymmetry": 0.46, "Vzz_axis": "along c", "isotope": "55Mn", "quadrupole_coupling_size_MHz": 21.4, "highest_NQR_line_MHz": 6.17}, "Mn2": {"Vzz_1e21_V_per_m2": -3.21, "asymmetry": 0.22, "Vzz_axis": "along c", "isotope": "55Mn", "quadrupole_coupling_size_MHz": 25.6, "highest_NQR_line_MHz": 7.61}, "Mn3": {"Vzz_1e21_V_per_m2": 1.47, "asymmetry": 0.76, "isotope": "55Mn", "quadrupole_coupling_size_MHz": 11.7, "highest_NQR_line_MHz": 3.23}, "Mn4": {"Vzz_1e21_V_per_m2": -1.79, "asymmetry": 0.04, "isotope": "55Mn", "quadrupole_coupling_size_MHz": 14.3, "highest_NQR_line_MHz": 4.29}}}, "ground_state": {"method": "r²SCAN", "program": "dft", "energy_above_hull_meV_per_atom": 73, "magnetic_order": "antiferromagnetic"}, "notes_on_the_results": {"notes": ["By Löwdin's projections, Mn1's d orbitals hold 5.71 electrons, and dxy + dx²−y² − (dxz + dyz)/2 − dz² is −0.09, with z along the axis of Vzz; Mn2's d orbitals hold 5.66 electrons, and dxy + dx²−y² − (dxz + dyz)/2 − dz² is −0.06, with z along the axis of Vzz; Mn4's d orbitals hold 5.69 electrons, and dxy + dx²−y² − (dxz + dyz)/2 − dz² is −0.09, with z along the axis of Vzz. These counts move charge from anions to cations, so they compare only between sites with like neighbours, and to about 0.03 electron. A positive imbalance makes Vzz more positive, but uneven p orbitals, which aren't counted, often outweigh it.", "At Hf, Mo1, Mo2 and Mo3, a coarser mesh of k-points may change the gradient by up to a quarter, or by 0.04 × 10²¹ V/m² where it is small.", "The gradients are those of the magnetic state, whose order, uneven filling of the orbitals or slight distortion can give a site a gradient or an asymmetry that the structure's symmetry forbids. Where it makes a site's atoms differ, the largest is given. Vzz runs from −1.21 to +1.47 at Mn3 and from −1.79 to +1.46 at Mn4. An NQR line leaves out the hyperfine field of that order, which would split it.", "Where the asymmetry is near 1, Vzz's sign and axis say little.", "The remaining notes are on the crystal's structure and ground state.", "A non-collinear magnetic order, of which none was calculated, is likely to be lower.", "In its magnetic order, a distortion strains the crystal by up to 0.9% and shifts atoms by up to 0.06 Å, which is averaged out in the structure that is given."]}, "run_times": {"this_property": ["r²SCAN single point with electric field gradients, 2 runs (24 atoms, spin-polarised): 3.1 min (280 k-points) and 8.3 min (540 k-points) on 16 vCPUs (AMD EPYC).", "r²SCAN single point (24 atoms, 280 k-points, spin-polarised): 4.9 min on 16 vCPUs (Intel Xeon).", "Together these used 4.4 vCPU-hours."]}}